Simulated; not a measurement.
{"film": "amorphous In–Zn oxide (In:Zn = 1:3)", "defect": "one added O", "series": "Added O atoms in amorphous In–Zn oxide (In:Zn = 1:3), from site to site", "method": "Plane-wave PAW DFT in our DFT code, at the one k-point (¼, ¼, ¼) and at the film's own fixed lattice. r²SCAN found the structures, with the middle of a smooth cutoff at 330 eV in the searches and then at 540 eV. HSE06, DD-PBE0 and HISS are single points at those structures, at 510 eV. DD-PBE0 has 1/ε∞ = 0.252 of exact exchange, by the film's calculated ε∞, and HISS is a double range-separated hybrid. An even number of electrons was relaxed without spin, and then tested for a lower magnetic state in r²SCAN, but in the hybrids only at a peroxide's saddles with a narrow gap. \"HSE06, relaxed\" is no single point, but has each structure converged again in HSE06. At each charge DFT relaxed starting structures about the site. Where a first round of those gave a form of the wanted sort, with an even number of electrons, a learned potential proposed more. The lowest form of that sort was taken, which needn't be the lowest in the cell. Where hops were searched, it then settled, step by step, into any lower minimum that it reaches with its charge kept, either over less than 0.2 eV or, if that minimum is no hop away, by a way no higher than its lowest hop. The film wasn't annealed about it. At −2 the added O is an oxide ion like the rest, and is taken to be the one that is left over when all O are matched to the perfect film's sites by the least movement. At 0 two O are bonded, as a peroxide. The first starts lay within about 3.5 Å of the chosen O, and were followed wherever they relaxed to. The charge −1, which has one hole within 4.2 Å of the added O, was searched from their forms. A single hole counts as trapped if two atoms have at least 0.45 of its spin in r²SCAN, by Hirshfeld's moments. r²SCAN tends to spread a hole, and to distort the film too little about it. It may find none where a hybrid would, and the hybrids' single points may bind one too weakly. That, or a missed form, would make the correlation energy U too low. So a hole was also relaxed in HSE06 directly, with the metals pushed back from one O near the defect, and the spin set there. It began from r²SCAN's lowest minimum, or from the form with no hole, and r²SCAN's starts may include its result. In \"HSE06, relaxed\", levels and comparisons between sites take the lower of the two forms, unless that hole went over 4.2 Å away. Where it's over 0.1 eV the lower, those comparisons leave out the other methods' values that involve this charge, as a film's means always do. They leave out those values in every method where HSE06's hole didn't stay at the defect, and r²SCAN's lies over 0.2 eV above one that spread or went elsewhere. A formation energy has the Fermi level at the same method's conduction edge, counts O from ½O₂ at rest, and has Kumagai and Oba's correction for a charge's images. A level (q/q′) is the Fermi level at which those charges' lowest forms tie. Unless they say otherwise, levels are counted from the same method's conduction edge in the perfect cell, with its atoms at rest, so a positive one is in the band. The valence edge is that cell's highest filled level, and a level under it means that the holes would rather be in the band. Two charges' forms may lie at different places, and what is calculated from both then includes the energy of that move. The edges are from a 2×2×2 mesh through Γ. Electrons that spread over more than a quarter of the atoms are the band's, and give no value. Atoms' charges and spins, lengths and harmonic wavenumbers are r²SCAN's, the last with all but the defect's own atoms held. A free energy adds the ideal gases, those atoms' modes and an O₂'s spin states, less the chosen O's three modes for each O of the film that those atoms include or replace, and no other change in the film's vibrations or edges. To see whether the glass itself had relaxed, each of r²SCAN's forms was undone and relaxed, which can miss a gain. A form one hop away wasn't, and may include one. It's the end of a hop that was recorded, and others may end lower. In, Ga and Zn count as bonded to O, F or N within 2.65, 2.35 and 2.5 Å, and to Cl within 0.35 more. Two anions are bonded within 2.1 Å, or 2.3 with Cl. A metal's count of O leaves out an added O₂. Its bond to O is broken or made if it passes that length by 0.15 Å on both sides. Coordinates are in Å from the middle of the defect's anions, or from the O that has most of a lone hole, as are a form's distances to the chosen site and to other forms. The film's change leaves out any atom that is added or taken out, with its bonds.", "film's_making": "The film is modelled by 7 cubic, periodic and stoichiometric cells of 153 atoms, with no surface and no hydrogen of their own. A learned potential cooled each from a melt, at 30 K/ps from 1,900 to 700 K, at no pressure. Most compositions were cooled more slowly, but those like this one then tend to crystallise. 3 more of this film's cells were dropped for beginning to crystallise. r²SCAN relaxed the cells to zero pressure, though a cube keeps a shear stress of about 1 GPa, and aged them: it put a vacancy (neutral, and +2) or a proton at each O, or a hydride beside each metal atom, relaxed, undid that and relaxed again, and kept any form that was over 0.04 eV lower with no O–O or metal–metal bond. A wider search can still find lower ones. A sputtered or ALD film isn't made so, and its structure may differ.", "known_errors": "At 30 sites of ten such defects in three compositions, r²SCAN's search was repeated with up to twice the starts and other random shakes. Of their 55 forms, 51 kept their energy within 0.05 eV. The other four differed by 0.3 to 0.5 eV (20 to 35% of r²SCAN's mean gap), two each way, so a search can miss a lower form. In cells four times as large, relaxed again in r²SCAN at the lower cutoff and with no new search, 55 formation energies moved by 0.13 eV, and 39 levels by 0.12 (root mean squares; both about 9% of that gap). Those of charged added O, of two holes and of two trapped electrons moved by up to 0.5. At the same structures, 16 r²SCAN levels differed in VASP by 0.04 eV, and 47 formation energies by 0.08 (root mean squares; 3 and 6% of that gap). From each method's conduction edge, 27 two-electron levels of added O, and of N, F or Cl in an O's place, lay on average 0.60 eV higher in r²SCAN than in the RPA with G₀W₀'s edge, and 0.42 higher in HSE06 (20 and 14% of G₀W₀'s gap). DD-PBE0's and HISS's differed from the RPA's by 2 and 4% of it (root mean squares).", "lab_check": "No energy or level of this defect in an amorphous film was compared with a measurement, so those and their trends with composition are unchecked. We found no sound measured energy of a peroxide of In, Ga or Zn. In crystals, the enthalpies of making Li₂O₂, SrO₂ and BaO₂ from their metals' oxides and O₂ were compared with measured ones, at 298 K and with r²SCAN's harmonic modes. HSE06's were too high by 0.29 eV for each added O (a root mean square; 49% of their size), which misses our bar of 0.2 eV, DD-PBE0's by 49%, HISS's by 41% and r²SCAN's by 27%. HSE06's changes between metals were off by 17% of the measured changes, within our bar of 50%. HSE06's gap of amorphous InGaZnO₄ is 21% under measured ones, and DD-PBE0's and HISS's are 8 to 9% over.", "cell": {"atoms": "In18 Zn54 O81", "side_Å": 12.39, "film's_density_g/cm³": 6.03}, "site": "cell 3, site 77, an O that was chosen at random, apart from its cell's others", "cell's_gap_eV": {"r²SCAN": 0.96, "HSE06": 2.08, "DD-PBE0": 2.78, "HISS": 2.95, "HSE06, relaxed": 2.13}, "calculated_static_permittivity_in_the_correction": 13.3, "charges": [{"charge": "0", "starting_structures": "48", "it_is": "a peroxide ion", "bonds": ["O–O at 1.475 Å"], "its_anions": [{"atom": "O", "its_metals_(and_how_many_O_each_has)": "Zn at 1.98 Å (4 O), In at 2.18 Å (6 O)", "Bader_charge_e": -0.7}, {"atom": "O", "its_metals_(and_how_many_O_each_has)": "Zn at 1.94 Å (4 O), Zn at 2.08 Å (5 O), In at 2.27 Å (5 O)", "Bader_charge_e": -0.73}], "from_the_chosen_site_Å": 0.32, "film's_change": {"furthest_move": "O by 1.10 Å", "move_over_0.5_Å": "1 O", "bonds_broken": "1 In–O and 1 Zn–O", "bonds_made": "1 In–O"}, "atoms_within_3.5_Å_xyz": "O 0.23 0.69 -0.13; O -0.23 -0.69 0.13; Zn -0.14 -0.98 2.05; Zn -1.05 2.20 -0.27; In 1.55 -1.72 -0.83; Zn -2.28 -0.99 0.00; In 1.95 1.14 1.11; O -2.52 1.09 0.27; O 1.24 -0.35 -2.48; O 2.66 -0.90 0.72; O 0.81 0.51 2.74; Zn -0.67 -0.29 -2.95; O -2.02 -1.37 -2.00; O 0.30 2.92 -1.49; O 0.32 -3.36 -0.78", "its_own_atoms'_wavenumbers_cm⁻¹": [871, 497, 454, 393, 301, 287], "formation_energy_eV": {"r²SCAN": 0.67, "HSE06": 0.89, "DD-PBE0": 0.88, "HISS": 0.82, "HSE06, relaxed": 0.89}, "to_add_for_a_free_energy_eV": {"against": "0.2 bar of O₂"}}, {"charge": "−1", "starting_structures": "8", "its_anions": [{"atom": "O", "its_metals_(and_how_many_O_each_has)": "Zn at 2.00 Å (4 O), Zn at 2.04 Å (4 O), Zn at 2.07 Å (4 O), Zn at 2.14 Å (4 O)", "Bader_charge_e": -1.12, "spin": 0.31}], "atoms_with_at_least_0.1_of_the_hole's_spin": [{"atom": "O", "its_metals_(and_how_many_O_each_has)": "Zn at 1.94 Å (4 O), Zn at 2.24 Å (5 O), In at 2.27 Å (6 O), Zn at 2.47 Å (5 O)", "Bader_charge_e": -1.04, "spin": 0.45, "is_the_defect's_own_atom": false}, {"atom": "O", "its_metals_(and_how_many_O_each_has)": "Zn at 2.00 Å (4 O), Zn at 2.04 Å (4 O), Zn at 2.07 Å (4 O), Zn at 2.14 Å (4 O)", "Bader_charge_e": -1.12, "spin": 0.31, "from_the_first_Å": 2.46, "is_the_defect's_own_atom": true}], "from_the_chosen_site_Å": 4.9, "film's_change": {"furthest_move": "O by 1.03 Å", "move_over_0.5_Å": "1 O and 1 Zn", "bonds_broken": "4 Zn–O", "bonds_made": "2 Zn–O"}, "atoms_within_3.5_Å_xyz": "O 0.00 0.00 0.00; Zn 0.95 1.62 -0.71; Zn 0.96 -1.71 -0.55; Zn -1.72 1.10 0.31; Zn -0.48 -0.51 2.02; O -0.56 0.13 -2.39; O -2.71 -0.62 0.30; O 2.24 1.56 0.74; O 2.07 -1.93 1.03; O -0.99 2.53 1.38; O 1.09 0.27 2.85; Zn -1.90 -2.48 0.10; Zn 1.32 -0.01 -2.84; O -0.34 -3.05 -1.00; O -0.91 -2.37 2.00; O 2.46 1.21 -1.88; In -2.74 -0.30 -1.92; O -2.62 1.75 -1.32; O -0.02 3.15 -1.43; In 2.93 -0.17 1.83; O 2.02 -1.71 -2.26", "formation_energy_eV": {"r²SCAN": 0.25, "HSE06": 0.61, "DD-PBE0": 0.29, "HISS": 0.22, "HSE06, relaxed": 0.52}, "of_which_the_images'_correction_in_r²SCAN_eV": 0.1, "the_hole_as_it_relaxed_in_HSE06_directly,_with_that_method's_lengths_and_spins": {"its_anions": [{"atom": "O", "its_metals_(and_how_many_O_each_has)": "Zn at 2.00 Å (4 O), Zn at 2.04 Å (4 O), Zn at 2.06 Å (4 O), Zn at 2.14 Å (4 O)", "spin": 0.29}], "atoms_with_at_least_0.1_of_the_hole's_spin": [{"atom": "O", "its_metals_(and_how_many_O_each_has)": "Zn at 1.97 Å (4 O), In at 2.26 Å (6 O)", "spin": 0.62, "is_the_defect's_own_atom": false}, {"atom": "O", "its_metals_(and_how_many_O_each_has)": "Zn at 2.00 Å (4 O), Zn at 2.04 Å (4 O), Zn at 2.06 Å (4 O), Zn at 2.14 Å (4 O)", "spin": 0.29, "from_the_first_Å": 2.29, "is_the_defect's_own_atom": true}], "from_the_chosen_site_Å": 4.92, "from_the_other_charges'_forms_Å": {"0": 5.1, "−2": 0.1}, "film's_change": {"furthest_move": "O by 0.85 Å", "move_over_0.5_Å": "1 O and 1 Zn", "bonds_broken": "3 Zn–O", "bonds_made": "1 Zn–O"}, "formation_energy_eV": {"HSE06, relaxed": 0.52}}}, {"charge": "−2", "starting_structures": "39", "it_is": "an oxide ion", "its_anions": [{"atom": "O", "its_metals_(and_how_many_O_each_has)": "Zn at 1.98 Å (4 O), Zn at 2.00 Å (4 O), Zn at 2.01 Å (4 O), Zn at 2.01 Å (4 O)", "Bader_charge_e": -1.28}], "from_the_chosen_site_Å": 5.05, "film's_change": {"furthest_move": "O by 1.24 Å", "move_over_0.5_Å": "2 O and 2 Zn", "bonds_broken": "5 Zn–O", "bonds_made": "3 Zn–O"}, "atoms_within_3.5_Å_xyz": "O 0.00 0.00 0.00; Zn 0.93 1.54 -0.82; Zn 0.92 -1.64 -0.68; Zn -1.69 1.08 0.15; Zn -0.43 -0.49 1.90; O -2.74 -0.63 0.13; O -0.60 0.24 -2.74; O 2.26 1.58 0.60; O 2.07 -1.93 0.87; O -1.00 2.54 1.24; O 1.14 0.29 2.76; Zn -1.89 -2.45 -0.01; O -0.92 -2.36 1.89; O -0.35 -3.02 -1.14; Zn 1.28 0.02 -2.99; In 2.93 -0.16 1.68; O 2.46 1.22 -2.01; In -2.68 -0.28 -2.11; In 1.14 2.46 2.15; O -2.60 1.75 -1.47; O 0.00 3.12 -1.58", "its_own_atoms'_wavenumbers_cm⁻¹": [484, 474, 353], "highest_filled_Kohn–Sham_level,_where_it's_over_the_valence_edge_and_lies_at_the_defect,_from_the_conduction_edge_eV": {"r²SCAN": -0.51, "HSE06": -1.6, "DD-PBE0": -2.31, "HISS": -2.49, "HSE06, relaxed": -1.65}, "formation_energy_eV": {"r²SCAN": -0.36, "HSE06": -0.46, "DD-PBE0": -1.1, "HISS": -1.38, "HSE06, relaxed": -0.51}, "of_which_the_images'_correction_in_r²SCAN_eV": 0.41, "to_add_for_a_free_energy_eV": {"against": "0.2 bar of O₂", "100 °C": 0.39}}], "between_the_charges'_forms_in_r²SCAN_Å": {"0 and −1": 5.0, "0 and −2": 5.2, "−1 and −2": 0.2}, "levels_from_the_conduction_edge_eV": {"(0/−2)": {"r²SCAN": -0.51, "HSE06": -0.68, "DD-PBE0": -0.99, "HISS": -1.1, "HSE06, relaxed": -0.7}, "(0/−1)": {"r²SCAN": -0.42, "HSE06": -0.29, "DD-PBE0": -0.59, "HISS": -0.6, "HSE06, relaxed": -0.37}, "(−1/−2)": {"r²SCAN": -0.61, "HSE06": -1.07, "DD-PBE0": -1.39, "HISS": -1.6, "HSE06, relaxed": -1.04}}, "those_levels_over_the_valence_edge_eV": {"(0/−2)": {"r²SCAN": 0.45, "HSE06": 1.4, "DD-PBE0": 1.79, "HISS": 1.84, "HSE06, relaxed": 1.43}, "(0/−1)": {"r²SCAN": 0.55, "HSE06": 1.79, "DD-PBE0": 2.19, "HISS": 2.34, "HSE06, relaxed": 1.76}, "(−1/−2)": {"r²SCAN": 0.36, "HSE06": 1.01, "DD-PBE0": 1.39, "HISS": 1.34, "HSE06, relaxed": 1.09}}, "correlation_energy_U,_the_second_electron's_level_less_the_first's_eV": {"r²SCAN": -0.19, "HSE06": -0.78, "DD-PBE0": -0.8, "HISS": -1.0, "HSE06, relaxed": -0.67}, "stablest_of_these_charges_at_the_conduction_edge,_before_any_hop": {"r²SCAN": "−2", "HSE06": "−2", "DD-PBE0": "−2", "HISS": "−2", "HSE06, relaxed": "−2"}, "those_methods_agree_on_it": true, "notes": ["At charge 0, the film doesn't go back once the defect is undone, but in r²SCAN stays 0.09 eV over where it began."], "note_on_the_runs": "A run of rough relaxations has up to four, with the time of all and the steps of the longest.", "run_times": ["rough r²SCAN relaxations of a search, in our DFT code, 35 runs (153 to 154 atoms): 136 to 1,316 s each on 4 vCPUs (AMD EPYC, Intel Xeon).", "relaxations with a learned potential, and not DFT, 2 runs (154 atoms): 5 to 6 s each on one shared H100.", "r²SCAN relaxation and single point, in our DFT code, 4 runs (153 to 154 atoms): 124 to 789 s each on 8 vCPUs (AMD EPYC, Intel Xeon).", "single points in HSE06, DD-PBE0, HISS, with the search for lower states, in our DFT code, 2 runs (154 atoms): 1,713 to 2,047 s each on 16 vCPUs (Intel Xeon).", "HSE06 relaxation and single point, in our DFT code, 2 runs (154 atoms): 1,032 to 1,165 s each on 16 vCPUs (Intel Xeon).", "r²SCAN force constants by finite differences, in our DFT code, 3 runs (153 to 154 atoms): 181 to 309 s each on 8 vCPUs (AMD EPYC).", "single points in HSE06, DD-PBE0, HISS, with the search for lower states, in our DFT code (154 atoms): 128 s on one H100.", "HSE06 relaxation and single point, in our DFT code, 2 runs (154 atoms): 48 to 51 s each on one H100.", "the molecule O₂ in each method, in our DFT code (2 atoms): 72 s on one H200.", "rough r²SCAN relaxations of a search, in our DFT code (153 atoms): 44 s on 8 vCPUs (AMD EPYC).", "r²SCAN relaxation and single point, in our DFT code (153 atoms): 11 s on one H200.", "single points in HSE06, DD-PBE0, HISS, with the search for lower states, in our DFT code (153 atoms): 33 s on one H200.", "HSE06 relaxation and single point, in our DFT code (153 atoms): 17 s on one H200.", "single points in r²SCAN, HSE06, DD-PBE0, HISS, with the search for lower states, in our DFT code (153 atoms): 92 s on one H200.", "single points in HSE06, with the search for lower states, in our DFT code (153 atoms): 29 s on one H200."]}